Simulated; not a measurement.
{"formula": "LaRhGa2Si", "space_group": "Imm2", "property": "electric field gradients and quadrupole couplings", "method": {"name": "r²SCAN", "program": "dft", "known_error": "In our tests on 74 crystals, 83 quadrupole couplings of various elements lay typically 10% from the measured ones, and within 25% four times in five, though small ones can be far off."}, "notes": ["The gradients are for atoms at rest. Vzz is the tensor's principal value of largest size. A coupling is the size of eQVzz/h, for the isotope's tabulated quadrupole moment Q (Stone, IAEA, INDC(NDS)-0833, 2021). A site's number counts its element's sites in the structure's order."], "caution": "Some of these results are doubtful; see the notes after them.", "structure": {"cell": {"a": 4.159, "b": 4.175, "c": 10.708}, "sites": [["La", "2a", 0, 0, 0], ["Rh", "2b", 0, 0.5, 0.2625], ["Ga", "2a", 0, 0, 0.6186], ["Ga", "2b", 0, 0.5, 0.7507], ["Si", "2a", 0, 0, 0.3805]], "relaxed_in": "r²SCAN", "starting_structure": "a calculated one from the Alexandria database"}, "values": {"sites": {"La": {"Vzz_1e21_V_per_m2": 1.08, "asymmetry": 0.21, "isotope": "139La", "quadrupole_coupling_size_MHz": 5.36, "highest_NQR_line_MHz": 1.14}, "Rh": {"Vzz_1e21_V_per_m2": -3.3, "asymmetry": 0.61}, "Ga1": {"Vzz_1e21_V_per_m2": -2.8, "asymmetry": 0.04, "Vzz_axis": "along a", "isotope": "69Ga", "quadrupole_coupling_size_MHz": 11.6, "highest_NQR_line_MHz": 5.79}, "Ga2": {"Vzz_1e21_V_per_m2": -2.61, "asymmetry": 0.1, "Vzz_axis": "along c", "isotope": "69Ga", "quadrupole_coupling_size_MHz": 10.8, "highest_NQR_line_MHz": 5.41}, "Si": {"Vzz_1e21_V_per_m2": -2.95, "asymmetry": 0.26}}}, "ground_state": {"method": "r²SCAN", "program": "dft", "energy_above_hull_meV_per_atom": 98, "magnetic_order": "none"}, "notes_on_the_results": {"notes": ["By Löwdin's projections, Ga1's p orbital along the axis of Vzz holds 0.82 electrons, and the two across it 0.74 each on average; Ga2's p orbital along the axis of Vzz holds 0.77 electrons, and the two across it 0.73 each on average. These counts move charge from anions to cations, so they compare only between sites with like neighbours, and to about 0.03 electron. In our tests an imbalance of under 0.2 electron followed the gradient poorly.", "At La, Rh and Si, a coarser mesh of k-points may change the gradient by up to a quarter, or by 0.04 × 10²¹ V/m² where it is small."]}, "run_times": {"this_property": ["r²SCAN single point with electric field gradients (5 atoms, 4,320 k-points): 41 s on 16 vCPUs (Intel Xeon).", "r²SCAN single point with electric field gradients (5 atoms, 1,944 k-points): 63 s on 4 vCPUs (Intel Xeon).", "r²SCAN single point (5 atoms, 960 k-points): 55 s on 4 vCPUs (Intel Xeon).", "Together these used 19 vCPU-minutes."]}}